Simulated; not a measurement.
{"formula": "Li2CePrO2Se2", "space_group": "P4mm", "property": "relaxed structure and formation energy", "method": {"name": "r²SCAN", "program": "our DFT code", "known_error": "On compounds of trivalent lanthanides with 4f in the core in our tests, it missed measured volumes by 1.5% and five formation enthalpies by 0.1 eV per atom on average. Its competing phases and elements may have used any of our builds. Put on one zero, their energies agreed within 0.13 meV per atom in nine of ten, but about one magnetic run in fifty ended in another state."}, "notes": ["A learned potential took the relaxation's first steps, and DFT finished it. No distortion of lower symmetry was looked for, except any that an order of spins or orbitals brings, so the crystal may be unstable against one.", "The hull is built from a list of measured and predicted phases of these elements, in the same method. Most of those were relaxed by a learned potential and then loosely by DFT, which in a few left the potential's cell as it was.", "A label such as Se1 counts that element's sites, in the structure's order.", "Our list of phases has no other structure of this formula, so none was compared.", "Pr is calculated as trivalent, with its 4f electrons held in the core, so their moment and levels are left out. Its PAW file is pslibrary's, regenerated with an added f projector that was set by agreement with VASP.", "Its gap is called direct or indirect in the zone of the magnetic cell, which is 4 times as large as the crystal's primitive cell and folds its bands.", "r²SCAN can choose the wrong magnetic order, or give one to a crystal that really has none.", "The moment on Ce is the spin alone, without the orbital moment, which opposes the spin and is usually larger."], "caution": "Some of these results are doubtful; see the notes after them.", "structure": {"cell": {"a": 4.056, "c": 9.045}, "sites": [["Li", "2c", 0.5, 0, 0], ["Ce", "1a", 0, 0, 0.3671], ["Pr", "1b", 0.5, 0.5, 0.6326], ["O", "2c", 0.5, 0, 0.4977], ["Se", "1a", 0, 0, 0.8263], ["Se", "1b", 0.5, 0.5, 0.1691]], "relaxed_in": "r²SCAN", "before_relaxation": {"source": "a calculated one from the Open Quantum Materials Database", "space_group": "P4mm", "cell": {"a": 4.072, "c": 9.013}, "sites": [["Li", "2c", 0.5, 0, 0], ["Ce", "1a", 0, 0, 0.3644], ["Pr", "1b", 0.5, 0.5, 0.6336], ["O", "2c", 0.5, 0, 0.5016], ["Se", "1a", 0, 0, 0.8298], ["Se", "1b", 0.5, 0.5, 0.17]]}}, "values": {"formation_energy_eV_per_atom": -2.608, "energy_above_hull_meV_per_atom": 0, "band_gap_eV": 0.8, "gap_is_direct": true, "least_direct_gap_eV": 0.8, "density_g_per_cm3": 5.41, "volume_Å3_per_atom": 18.6, "magnetic_order_without_the_4f_moments_of_Pr": "antiferromagnetic", "kind_of_order_is_decided_in_this_method": false, "net_moment_without_the_4f_moments_of_Pr_μB_per_formula_unit": 0.0, "dimensions_of_bonding": 3, "is_polar": true, "nearest_neighbours_Å": {"Ce–O": 2.35, "Pr–O": 2.37, "Li–Se": 2.54}, "neighbours": {"Li": "4 Se (2 at 2.54 and 2 at 2.57 Å) [LiSe₄ tetrahedron, angles 104 to 112°]", "Ce": "4 O at 2.35 Å and 4 Se at 3.38 Å [CeO₄Se₄ square antiprism]", "Pr": "4 O at 2.37 Å and 4 Se at 3.36 Å [PrO₄Se₄ square antiprism]", "O": "2 Ce at 2.35 Å and 2 Pr at 2.37 Å", "Se1": "4 Li at 2.57 Å and 4 Pr at 3.36 Å", "Se2": "4 Li at 2.54 Å and 4 Ce at 3.38 Å"}, "shortest_distances_of_other_pairs_Å": {"Li–Li": 2.87, "Ce–Pr": 3.74, "Li–Ce": 3.89, "Li–Pr": 3.89}, "lowest_mixture_of_other_formulas": [{"formula": "LiCeOSe", "space_group": "P4/nmm", "share_of_atoms": 0.5, "formation_energy_eV_per_atom": -2.63, "structure_is_from": "OQMD"}, {"formula": "LiPrOSe", "space_group": "P4/nmm", "share_of_atoms": 0.5, "formation_energy_eV_per_atom": -2.584, "structure_is_from": "Alexandria"}], "energy_above_that_mixture_meV_per_atom": -1}, "notes_on_the_results": {"notes": ["Through its 4 Se, Li shares edges with 4 Li, 2 Ce and 2 Pr, and corners with 4 Li (Li–Se–Li 104 to 106°), 4 Ce and 4 Pr. Through its 4 O and 4 Se, Ce shares faces with 4 Ce, edges with 4 Li and 4 Pr, and corners with 8 Li and 4 Ce. Through its 4 O and 4 Se, Pr shares faces with 4 Pr, edges with 4 Li and 4 Ce, and corners with 8 Li and 4 Pr.", "The formation energy is relative to bcc Li, fcc Ce, double hcp Pr, O₂ molecules and trigonal Se.", "Holding 4f in the core leaves false steps in formation energy from one lanthanide to the next. In our tests against measurement, and relative to La₂O₃, the sesquioxides in plain r²SCAN are bound too weakly by 0.4 eV for each Pr, 0.25 for Nd and 0.1 for Sm, and too strongly by up to 0.1 for Tb to Er and 0.2 for Tm. Gd's and Lu's, with 4f in the valence, are 0.15 and 0.2 too weak on that scale. The steps are smaller in alloys. The energy above the hull mostly cancels these steps. r²SCAN leaves the 4f electron of trivalent Ce at the Fermi level, which can make an insulator a metal. A partly filled 4f shell has several states in r²SCAN, and a calculation can end in one that is up to 0.1 eV per atom above the lowest. A frozen 4f shell overstates the lanthanides' contraction. In our r²SCAN tests against measured cells, insulators' volumes were typically 2% too large with Pr or Nd and 1 to 2% too small with Dy to Tm, against 0.5% too large with Y, La or Lu. Pr's filled 4f level can really lie above the anions' bands, and narrow the gap greatly. Pr₂O₃'s measured optical gap is 3.9 eV (quoted by Boust et al., arXiv:2110.00400), while in our test HSE06 gave 5.3 with Pr's 4f shell frozen.", "The magnetic order is undecided, since the states that were compared may fill their orbitals differently.", "In its magnetic order, a distortion shifts atoms by up to 0.01 Å, which is averaged out in the structure that is given.", "Beside the open 4f shell of trivalent Ce, the gap in r²SCAN usually opens at the 4f levels, and one of this size was typically a third of HSE06's in our tests."]}, "run_times": {"relaxation_and_ground_state": ["The learned potential PET-OMat, first guess at the structure, which DFT may not use (8 atoms): 6 s on 4 vCPUs (Intel Xeon).", "Our DFT code, r²SCAN single point, 11 runs (spin-polarised): from 33 s (8 atoms, 64 k-points) to 5.1 min (16 atoms, 128 k-points) on 4 vCPUs (Intel Xeon), summing to 15 min.", "Our DFT code, r²SCAN single point, 2 runs (32 atoms, spin-polarised): 2.8 min (48 k-points, light settings) and 7.8 min (72 k-points) on 16 vCPUs (Intel Xeon).", "Our DFT code, r²SCAN relaxation (8 atoms, 128 k-points, spin-polarised, 8 steps): 3.5 min on 4 vCPUs (Intel Xeon).", "Our DFT code, r²SCAN relaxation (32 atoms, 36 k-points, spin-polarised, 8 steps): 8.8 min on 16 vCPUs (AMD EPYC).", "Our DFT code, r²SCAN single point (8 atoms, 128 k-points, light settings): 9 s on 4 vCPUs (Intel Xeon).", "Our DFT code, r²SCAN relaxation, with its SCF unconverged (32 atoms, 36 k-points, spin-polarised): 4.0 min on 16 vCPUs (Intel Xeon).", "Our DFT code, r²SCAN single point with band energies, 2 runs (32 atoms, 72 k-points, spin-polarised): 2.7 min (bands at 9 k-points) and 18 min (bands at 67 k-points) on 16 vCPUs.", "Together these used 13 vCPU-hours."]}}